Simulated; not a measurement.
{"fragment": "CH2CHCCH2", "formula": "C4H5", "face": "Ru(10-15)", "about": "Part of a network of reactions for the thermal atomic layer deposition of Ru on itself. The slab was cut from the crystal at rev-vdW-DF2's lattice (a = 2.711, c = 4.276 Å), and is 7.2 Å thick, with its lowest 50% of atoms held. It has narrow (0001) terraces, between steps of both close-packed sorts. In rev-vdW-DF2's tests of this slab with Cl, CO and an adatom, a finer k-mesh than the energies' moved an energy of adsorption by up to 0.01 eV (0.6%), a wider cell (where the site was the same) by 0.01 eV (0.6%), and more held layers by 0.13 eV (7.0%), where the percentages are of those energies' mean size.", "method": "Plane-wave PAW DFT. rev-vdW-DF2 made the structures and vibrations, from starts that learned potentials proposed, and r²SCAN+rVV10, optB88-vdW and RPBE are single points on those structures. optB88-vdW is close kin to rev-vdW-DF2, so their agreement shows little, and RPBE has no dispersion, so it binds large fragments too weakly. A star marks what is adsorbed. Each fragment is alone in its cell on a clean face, where a film that grows is crowded and rough. Energies are electronic, with no zero-point energy unless they say so. The slab is Ru80, with its lowest 40 atoms held, in a cell of 1.35 nm² by 22.5 Å, with a dipole correction. Its k-mesh is 2×2 shifted for structures and 3×3 for energies, which are extrapolated from a Gaussian smearing of 0.2 eV. Each energy had a search for lower electronic states. rev-vdW-DF2's also tested for a magnet, and the other methods have spin only where it found one. Free molecules and solids were relaxed in rev-vdW-DF2 too, in cells and meshes of their own, and each method has one cutoff for them and the slab. Atoms count as bonded within 1.22 times the sum of their covalent radii plus 0.1 Å, and hollows of different stacking aren't told apart. Wavenumbers are with the slab held still, so by the reduced mass the stretch of a bond to one of its atoms is too low, by up to about half where that atom is much the lighter.", "search": "The learned potential PET-MAD relaxed 112 starts, which were made by docking it at random sites. It then tried 64 changes to the lowest. Another learned potential relaxed 144 more starts. DFT relaxed 5 of the proposed structures.", "known_errors": ["Against 9 binding energies of H, O and small molecules on Ru, Rh and Ir, derived from measurements, the mean absolute error was 0.33 eV (29% of the mean size) in rev-vdW-DF2, 0.49 (43%) in r²SCAN+rVV10, 0.33 (29%) in optB88-vdW and 0.29 (25%) in RPBE. In rev-vdW-DF2, all of them were too strong. RPBE's error is mostly that of NH₃ and two alkanes, which it binds too weakly or not at all. In rev-vdW-DF2, 7 differences between them of over 0.2 eV (0.61 on average) were 25% off, and 100% had the right sign. So rev-vdW-DF2 missed our pass mark (0.2 eV and 25%, with differences under 50% off and 85% right in sign). Trends between faces are barely tested. No measured case had a halogen, a precursor or a large ligand, or was on Mo or a compound.", "A random 75 early fragments were searched again, about three times as hard and from another seed. In rev-vdW-DF2 that found a state over 0.1 eV lower (3% of a mean formation energy) in 6 of them, by at most 0.8 eV. The larger ones among them had had about 50 to 65 starts on PET-MAD, where later ones have 112."], "first_starts_that_became_something_else_on_PET-MAD": {"cyclo[CCH2CH2CH]*": 1, "CH2CHCCH* + H*": 1, "CH2CCCH2* + H*": 1}, "formation_energy_eV": {"reaction": "4 CH4(g) → CH2CHCCH2* + 5.5 H2(g)", "rev-vdW-DF2": 2.52, "r²SCAN+rVV10": 2.74, "optB88-vdW": 2.68, "RPBE": 4.11, "range": "1.59 eV, 53% of their mean size (0.22 eV without RPBE)", "signs": "agree"}, "in_rev-vdW-DF2": {"bonded": "C to 1 Ru (×2); C to 3 Ru; C to 2 Ru; H to 1 Ru", "bonds_to_the_slab_Å": {"C1–Ru(s)": [2.16], "C4–Ru(s)": [2.07, 2.4, 2.45], "C5–Ru(s)": [2.15], "C7–Ru(s)": [2.29, 2.33], "H9–Ru(s)": [1.99]}, "own_bonds_Å": {"C1–H2": 1.1, "C1–H3": 1.1, "C1–C4": 1.45, "C4–C5": 1.44, "C5–H6": 1.1, "C5–C7": 1.46, "C7–H8": 1.1, "C7–H9": 1.15}, "bader_charge_e": -0.66, "bader_charges_e": {"C1": -0.17, "H2": 0.02, "H3": 0.02, "C4": -0.25, "C5": -0.12, "H6": 0.04, "C7": -0.26, "H8": 0.04, "H9": 0.03}, "work_function_eV": {"clean": 4.87, "with_it": 4.48}, "d_band_centre_of_the_bonded_atoms_when_clean_eV": -1.45, "largest_move_of_a_slab_atom_Å": 0.08, "wavenumbers_cm-1": "124 181 195 314 342 371 431 504 513 645 648 819 885 895 990 1040 1092 1112 1203 1322 1351 1398 2459 2915 2933 2989 2995", "poses_and_their_eV_above_it_on_the_structures_mesh": [["C to 1 Ru (×2); C to 3 Ru; C to 2 Ru; H to 1 Ru", 0.0], ["C to 1 Ru (×2); C to 3 Ru; C to 2 Ru; H to 1 Ru", 0.14], ["C to 2 Ru (×3); C to 1 Ru; H to 1 Ru", 0.16], ["C to 1 Ru (×3); C to 2 Ru", 0.17], ["C to 2 Ru (×3); H to 1 Ru; C to 1 Ru", 0.2]], "structure_Å": "C1 0.00 0.00 1.81; H2 -0.63 -0.13 2.70; H3 0.89 -0.64 1.83; C4 0.17 1.33 1.27; C5 -0.46 2.48 1.87; H6 -1.05 2.34 2.78; C7 -0.19 3.83 1.42; H8 -0.55 4.64 2.08; H9 0.92 4.02 1.20; Ru(s) -1.19 -0.20 0.01; Ru(s) 0.79 1.41 -0.70; Ru(s) -1.53 2.57 0.00; Ru(s) 0.50 4.15 -0.74"}, "run_times": ["a search for a fragment's poses with the learned potential PET-MAD (89 atoms): 993 s on 16 vCPUs (Intel Xeon).", "relaxations with a learned potential, and not DFT (89 atoms): 22 s on one shared H100.", "rev-vdW-DF2 relaxation of a slab, 6 runs (80 to 89 atoms): 45 to 315 s each on 16 vCPUs (AMD EPYC, Intel Xeon).", "rev-vdW-DF2 single point on a slab, with a search for lower electronic states, 3 runs (80 to 89 atoms): 29 to 477 s each on 16 vCPUs (AMD EPYC).", "r²SCAN+rVV10 single point on a slab, with a search for lower electronic states, 2 runs (80 to 89 atoms): 156 to 330 s each on 16 vCPUs (AMD EPYC, Intel Xeon).", "optB88-vdW single point on a slab, with a search for lower electronic states, 2 runs (80 to 89 atoms): 54 to 151 s each on 16 vCPUs (AMD EPYC, Intel Xeon).", "RPBE single point on a slab, with a search for lower electronic states, 2 runs (80 to 89 atoms): 37 to 65 s each on 16 vCPUs (AMD EPYC, Intel Xeon).", "rev-vdW-DF2 force constants of an adsorbate by finite differences in the DFT code, 2 runs (89 atoms): 870 to 1,646 s each on 16 vCPUs (Intel Xeon)."]}